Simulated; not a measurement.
{"formula": "Na3Tl5", "space_group": "I4/mmm", "property": "Bader charges", "method": {"name": "r²SCAN, with Bader's analysis of the density", "program": "our DFT code", "known_error": "In our tests on over 100 crystals, our DFT code's and VASP's mean charges of an element differed by 0.01 e in the median, and by about 0.3 e at most, in perchlorates, where our DFT code's match a calculation with all the electrons."}, "notes": ["Sites are numbered by element in the order of the structure's list, and are given only where an element's atoms differ by 0.05 e or more.", "A Bader charge is not an oxidation state: in a salt it's usually smaller, and in an alloy it also counts how the atoms share the space.", "Our own script averages the atoms' charges, and gives any maximum of the density on a bond between two like atoms of a non-metal or metalloid to those atoms.", "Electrons between the atoms, as in an electride, count as an atom's unless the density has a maximum there.", "The values leave out spin–orbit coupling."], "caution": "The crystal's structure or ground state is in some doubt; see the notes after the results.", "values": {"mean_charges_e": {"Na": 0.77, "Tl": -0.46}, "charges_of_unlike_sites_e": {"Tl1": -0.3, "Tl2": -0.5}, "mean_basin_volumes_Å3": {"Na": 10.8, "Tl": 37.9}}, "structure": {"cell": {"a": 6.762, "c": 9.699}, "sites": [["Na", "2a", 0, 0, 0], ["Na", "4c", 0, 0.5, 0], ["Tl", "2b", 0, 0, 0.5], ["Tl", "8f", 0.25, 0.25, 0.25]], "relaxed_in": "r²SCAN", "starting_structure": "a calculated one, made by putting other elements into a structure from the Materials Project or the Crystallography Open Database and relaxing it with the learned potential PET-OMat"}, "ground_state": {"method": "r²SCAN", "program": "our DFT code", "energy_above_hull_meV_per_atom": 29, "magnetic_order": "none"}, "notes_on_the_results": {"notes": ["The remaining notes are on the crystal's structure and ground state.", "Another structure of this formula, one from Alexandria in space group Cmmm, lies 10 meV per atom below the crystal."]}, "run_times": {"this_property": ["Our DFT code, r²SCAN single point with Bader charges (8 atoms, 432 k-points): 8 s on 4 vCPUs (AMD EPYC)."]}}